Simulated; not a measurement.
{"formula": "TbFe6Ga6", "space_group": "Immm", "property": "Bader charges", "method": {"name": "r²SCAN, with Bader's analysis of the density", "program": "our DFT code", "known_error": "In our tests on ten compounds of lanthanides with 4f in the core, our DFT code's charge on the lanthanide was 0.03 to 0.08 e higher than VASP's, and no other element's differed by more."}, "notes": ["Sites are numbered by element in the order of the structure's list, and are given only where an element's atoms differ by 0.05 e or more.", "A Bader charge is not an oxidation state: in a salt it's usually smaller, and in an alloy it also counts how the atoms share the space.", "Our own script averages the atoms' charges, and gives any maximum of the density on a bond between two like atoms of a non-metal or metalloid to those atoms.", "Electrons between the atoms, as in an electride, count as an atom's unless the density has a maximum there.", "The remaining notes are on the crystal's structure and ground state.", "Tb is calculated as trivalent, with its 4f electrons held in the core, so their moment and levels are left out. Its PAW file is pslibrary's, regenerated with an added f projector that was set by agreement with VASP.", "r²SCAN can give a metal moments that are too large, or that the real one lacks, and can choose the wrong order."], "values": {"mean_charges_e": {"Tb": 1.48, "Fe": -0.09, "Ga": -0.16}, "charges_of_unlike_sites_e": {"Ga1": -0.15, "Ga2": -0.08, "Ga3": -0.25}, "mean_basin_volumes_Å3": {"Tb": 15.8, "Fe": 12.8, "Ga": 15.4}}, "structure": {"cell": {"a": 5.009, "b": 8.564, "c": 8.62}, "sites": [["Tb", "2a", 0, 0, 0], ["Fe", "4h", 0, 0.2578, 0.5], ["Fe", "8k", 0.25, 0.25, 0.25], ["Ga", "4g", 0, 0.3337, 0], ["Ga", "4i", 0, 0, 0.346], ["Ga", "4j", 0.5, 0, 0.1887]], "relaxed_in": "r²SCAN", "starting_structure": "a calculated one from the Materials Project"}, "ground_state": {"method": "r²SCAN", "program": "our DFT code", "energy_above_hull_meV_per_atom": 0, "magnetic_order_without_4f_moments": "ferromagnetic"}, "run_times": {"this_property": ["Our DFT code, r²SCAN single point with Bader charges (13 atoms, 576 k-points, spin-polarised): 55 s on 16 vCPUs (AMD EPYC)."]}}